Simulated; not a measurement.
{"film": "amorphous In–Ga oxide (In:Ga = 1:2)", "defect": "one N in place of an O", "series": "N atoms in place of O in amorphous In–Ga oxide (In:Ga = 1:2), from site to site", "method": "Plane-wave PAW DFT in our DFT code, at the one k-point (¼, ¼, ¼) and at the film's own fixed lattice. r²SCAN found the structures, with the middle of a smooth cutoff at 330 eV in the searches and then at 540 eV. HSE06, DD-PBE0 and HISS are single points at those structures, at 510 eV. DD-PBE0 has 1/ε∞ = 0.284 of exact exchange, by the film's calculated ε∞, and HISS is a double range-separated hybrid. An even number of electrons was relaxed without spin, and then tested for a lower magnetic state in r²SCAN, but not in the hybrids. \"HSE06, relaxed\" is no single point, but has each structure converged again in HSE06. At each charge DFT relaxed starting structures about the site. Where a first round of those gave a form of the wanted sort, with an even number of electrons, a learned potential proposed more. The lowest form of that sort was taken, which needn't be the lowest in the cell. Where hops were searched, it then settled, step by step, into any lower minimum that it reaches with its charge kept, either over less than 0.2 eV or, if that minimum is no hop away, by a way no higher than its lowest hop. The film wasn't annealed about it. At −1 it's the ion N³⁻ at the chosen O's site, or within 2.5 Å of it. At 0 that N has one hole, and at +1 it's bonded to a neighbouring O, wherever the two then lie. A lone N with two holes, or one that is bonded to several O, wasn't searched. A single hole counts as trapped if two atoms have at least 0.45 of its spin in r²SCAN, by Hirshfeld's moments. r²SCAN tends to spread a hole, and to distort the film too little about it. It may find none where a hybrid would, and the hybrids' single points may bind one too weakly. That, or a missed form, would make the correlation energy U too low. A formation energy has the Fermi level at the same method's conduction edge, counts N from ½N₂ and O from ½O₂ at rest, and has Kumagai and Oba's correction for a charge's images. A level (q/q′) is the Fermi level at which those charges' lowest forms tie. Unless they say otherwise, levels are counted from the same method's conduction edge in the perfect cell, with its atoms at rest, so a positive one is in the band. The valence edge is that cell's highest filled level, and a level under it means that the holes would rather be in the band. Two charges' forms may lie at different places, and what is calculated from both then includes the energy of that move. The edges are from a 2×2×2 mesh through Γ. Electrons that spread over more than a quarter of the atoms are the band's, and give no value. Atoms' charges and spins, lengths and harmonic wavenumbers are r²SCAN's, the last with all but the defect's own atoms held. A free energy adds the ideal gases, those atoms' modes and an O₂'s spin states, less the chosen O's three modes for each O of the film that those atoms include or replace, and no other change in the film's vibrations or edges. To see whether the glass itself had relaxed, each of r²SCAN's forms was undone and relaxed, which can miss a gain. A form one hop away wasn't, and may include one. It's the end of a hop that was recorded, and others may end lower. In, Ga and Zn count as bonded to O, F or N within 2.65, 2.35 and 2.5 Å, and to Cl within 0.35 more. Two anions are bonded within 2.1 Å, or 2.3 with Cl. A metal's count of O leaves out an added O₂. Its bond to O is broken or made if it passes that length by 0.15 Å on both sides. Coordinates are in Å from the middle of the defect's anions, or from the O that has most of a lone hole, as are a form's distances to the chosen site and to other forms. The film's change leaves out any atom that is added or taken out, with its bonds.", "film's_making": "The film is modelled by 8 cubic, periodic and stoichiometric cells of 180 atoms, with no surface and no hydrogen of their own. A learned potential cooled each from a melt, at 10 K/ps from 1,900 to 700 K, at no pressure. r²SCAN relaxed the cells to zero pressure, though a cube keeps a shear stress of about 1 GPa, and aged them: it put a vacancy (neutral, and +2) or a proton at each O, or a hydride beside each metal atom, relaxed, undid that and relaxed again, and kept any form that was over 0.04 eV lower with no O–O or metal–metal bond. A wider search can still find lower ones. A sputtered or ALD film isn't made so, and its structure may differ.", "known_errors": "At 30 sites of ten such defects in three compositions, r²SCAN's search was repeated with up to twice the starts and other random shakes. Of their 55 forms, 51 kept their energy within 0.05 eV. The other four differed by 0.3 to 0.5 eV (20 to 35% of r²SCAN's mean gap), two each way, so a search can miss a lower form. In cells four times as large, relaxed again in r²SCAN at the lower cutoff and with no new search, 55 formation energies moved by 0.13 eV, and 39 levels by 0.12 (root mean squares; both about 9% of that gap). Those of charged added O, of two holes and of two trapped electrons moved by up to 0.5. At the same structures, 16 r²SCAN levels differed in VASP by 0.04 eV, and 47 formation energies by 0.08 (root mean squares; 3 and 6% of that gap). From each method's conduction edge, 27 two-electron levels of added O, and of N, F or Cl in an O's place, lay on average 0.60 eV higher in r²SCAN than in the RPA with G₀W₀'s edge, and 0.42 higher in HSE06 (20 and 14% of G₀W₀'s gap). DD-PBE0's and HISS's differed from the RPA's by 2 and 4% of it (root mean squares).", "lab_check": "No energy or level of this defect in an amorphous film was compared with a measurement, so those and their trends with composition are unchecked. In crystals, the enthalpies of making Zn₃N₂, GaN and InN from their metals' oxides and N₂, with O₂ given off, were compared with measured ones, at 298 K and with r²SCAN's harmonic modes. HSE06's were 8% too low (0.39 eV for each N; a root mean square), which misses our bar of 0.2 eV, DD-PBE0's 8%, r²SCAN's 6% and HISS's 3%. HSE06's changes between metals were off by 22% of the measured changes, within our bar of 50%. In crystalline ZnO, the (0/−1) level's depth under the conduction edge was compared with a measured optical threshold. HSE06's was 45% too shallow (0.95 eV), which misses our bar of 0.3 eV, r²SCAN's 72%, DD-PBE0's 30% and HISS's 27%, though a threshold can overstate a level's depth. There HSE06 puts most of the neutral form's hole on N, as is observed. The level's change between oxides is unchecked. HSE06's gap of amorphous InGaZnO₄ is 21% under measured ones, and DD-PBE0's and HISS's are 8 to 9% over.", "cell": {"atoms": "In24 Ga48 O108", "side_Å": 13.07, "film's_density_g/cm³": 5.82}, "site": "cell 6, site 92 (Ga2), an O that was chosen at random, apart from its cell's others", "that_O_in_the_perfect_film": {"its_metals_(and_how_many_O_each_has)": "Ga at 1.79 Å (4 O), Ga at 1.83 Å (4 O)", "Bader_charge_e": -1.3, "electron's_potential_energy_over_the_mean_at_O_eV": 0.37, "atoms_within_3.5_Å_of_it_xyz": "O 0.00 0.00 0.00; Ga -1.46 0.34 0.97; Ga 0.89 1.47 -0.62; Ga 2.00 -1.45 -0.73; O 2.39 0.50 -0.86; O -2.62 0.97 -0.26; O 0.72 -1.70 -2.22; O 2.33 -1.39 1.14; O 0.26 1.64 -2.43; O -0.93 1.66 2.28; In -1.27 -2.26 -1.67; O 1.96 1.49 1.96; O -1.59 -0.36 -2.71; O -2.12 -0.78 2.25; O -0.56 -3.09 1.31; O -2.77 -2.00 -0.33; O 1.21 3.26 -0.22; Ga 0.62 1.23 3.21"}, "cell's_gap_eV": {"r²SCAN": 1.98, "HSE06": 3.03, "DD-PBE0": 4.06, "HISS": 4.0, "HSE06, relaxed": 3.09}, "calculated_static_permittivity_in_the_correction": 12.8, "charges": [{"charge": "+1", "starting_structures": "42", "it_is": "N bonded to an O", "bonds": ["O–N at 1.482 Å"], "its_anions": [{"atom": "O", "its_metals_(and_how_many_O_each_has)": "Ga at 1.93 Å (5 O), In at 2.20 Å (5 O), In at 2.40 Å (7 O)", "Bader_charge_e": -0.92}, {"atom": "N", "its_metals_(and_how_many_O_each_has)": "Ga at 1.84 Å (3 O), Ga at 1.90 Å (3 O), In at 2.42 Å (5 O)", "Bader_charge_e": -0.92}], "from_the_chosen_site_Å": 0.54, "film's_change": {"furthest_move": "O by 2.65 Å", "move_over_0.5_Å": "4 O and 2 In", "bonds_broken": "5 In–O and 2 Ga–O", "bonds_made": "6 In–O"}, "atoms_within_3.5_Å_xyz": "O 0.43 -0.53 0.28; N -0.43 0.53 -0.28; In -0.98 -1.75 -0.88; Ga -1.75 0.99 0.92; Ga 0.69 1.96 -0.82; Ga 2.05 -0.89 -0.70; O 2.24 1.04 -0.94; O 0.31 -1.17 -2.47; In 0.90 -1.75 2.29; O -0.84 -2.64 1.26; O 2.71 -1.06 1.14; O 1.80 1.87 1.81; O -2.45 -0.17 2.12; O -2.90 -1.43 -0.37; O -2.79 1.61 -0.45; O -1.11 2.23 2.20; O 0.06 2.16 -2.62; O 1.93 -2.76 -0.82; O 0.46 -0.07 3.46", "its_own_atoms'_wavenumbers_cm⁻¹": [919, 765, 502, 443, 361, 319], "highest_filled_Kohn–Sham_level,_where_it's_over_the_valence_edge_and_lies_at_the_defect,_from_the_conduction_edge_eV": {"r²SCAN": -1.33, "HSE06": -2.32, "DD-PBE0": -3.34, "HISS": -3.25, "HSE06, relaxed": -2.19}, "formation_energy_eV": {"r²SCAN": 5.38, "HSE06": 5.4, "DD-PBE0": 5.82, "HISS": 5.78, "HSE06, relaxed": 5.43}, "of_which_the_images'_correction_in_r²SCAN_eV": 0.08, "to_add_for_a_free_energy_eV": {"against": "1 bar of N₂ and 0.2 bar of O₂"}}, {"charge": "0", "starting_structures": "8, of which 1 shared their charge with a band, or had no bond to hold it", "its_anions": [{"atom": "N", "its_metals_(and_how_many_O_each_has)": "Ga at 1.87 Å (3 O), Ga at 1.92 Å (3 O), Ga at 2.33 Å (5 O)", "Bader_charge_e": -1.15, "spin": 0.79}], "atoms_with_at_least_0.1_of_the_hole's_spin": [{"atom": "N", "its_metals_(and_how_many_O_each_has)": "Ga at 1.87 Å (3 O), Ga at 1.92 Å (3 O), Ga at 2.33 Å (5 O)", "Bader_charge_e": -1.15, "spin": 0.79, "is_the_defect's_own_atom": true}], "from_the_chosen_site_Å": 0.16, "film's_change": {"furthest_move": "O by 0.11 Å"}, "atoms_within_3.5_Å_xyz": "N 0.00 0.00 0.00; Ga -1.51 0.42 1.02; Ga 0.84 1.62 -0.60; Ga 1.84 -1.26 -0.67; O 2.39 0.70 -0.78; O 2.22 -1.21 1.20; O 0.63 -1.58 -2.25; O -2.65 1.10 -0.22; O 0.20 1.77 -2.40; In -1.37 -2.16 -1.66; O -1.01 1.76 2.32; O -1.67 -0.22 -2.66; O 1.86 1.63 1.99; O -2.24 -0.65 2.29; O -0.65 -2.98 1.38; O -2.85 -1.88 -0.30", "formation_energy_eV": {"r²SCAN": 4.51, "HSE06": 4.6, "DD-PBE0": 4.61, "HISS": 4.7, "HSE06, relaxed": 4.6}}, {"charge": "−1", "starting_structures": "24", "it_is": "a nitride ion", "its_anions": [{"atom": "N", "its_metals_(and_how_many_O_each_has)": "Ga at 1.86 Å (3 O), Ga at 1.92 Å (3 O), Ga at 2.21 Å (5 O), In at 2.24 Å (4 O)", "Bader_charge_e": -1.6}], "from_the_chosen_site_Å": 0.32, "film's_change": {"furthest_move": "In by 0.64 Å", "move_over_0.5_Å": "1 In", "bonds_broken": "1 In–O"}, "atoms_within_3.5_Å_xyz": "N 0.00 0.00 0.00; Ga -1.42 0.58 1.04; Ga 0.75 1.67 -0.60; Ga 1.86 -1.04 -0.59; In -1.09 -1.57 -1.17; O 2.40 0.91 -0.73; O 0.73 -1.37 -2.30; O -2.61 1.26 -0.19; O 2.42 -1.14 1.25; O 0.20 1.93 -2.42; O -0.67 -2.74 1.35; O -1.65 -0.05 -2.66; O -0.99 1.94 2.34; O -2.29 -0.46 2.28; O 1.89 1.73 2.04; In 0.93 -2.03 2.54; O -2.90 -1.80 -0.30", "its_own_atoms'_wavenumbers_cm⁻¹": [700, 557, 384], "highest_filled_Kohn–Sham_level,_where_it's_over_the_valence_edge_and_lies_at_the_defect,_from_the_conduction_edge_eV": {"r²SCAN": -1.14, "HSE06": -2.05, "DD-PBE0": -3.05, "HISS": -2.89, "HSE06, relaxed": -2.1}, "formation_energy_eV": {"r²SCAN": 3.83, "HSE06": 3.6, "DD-PBE0": 3.19, "HISS": 3.39, "HSE06, relaxed": 3.56}, "of_which_the_images'_correction_in_r²SCAN_eV": 0.11, "to_add_for_a_free_energy_eV": {"against": "1 bar of N₂ and 0.2 bar of O₂"}}], "between_the_charges'_forms_in_r²SCAN_Å": {"+1 and 0": 0.4, "+1 and −1": 0.2, "0 and −1": 0.2}, "levels_from_the_conduction_edge_eV": {"(+1/−1)": {"r²SCAN": -0.78, "HSE06": -0.9, "DD-PBE0": -1.32, "HISS": -1.2, "HSE06, relaxed": -0.93}, "(+1/0)": {"r²SCAN": -0.87, "HSE06": -0.8, "DD-PBE0": -1.21, "HISS": -1.08, "HSE06, relaxed": -0.83}, "(0/−1)": {"r²SCAN": -0.69, "HSE06": -1.0, "DD-PBE0": -1.42, "HISS": -1.31, "HSE06, relaxed": -1.04}}, "those_levels_over_the_valence_edge_eV": {"(+1/−1)": {"r²SCAN": 1.21, "HSE06": 2.13, "DD-PBE0": 2.75, "HISS": 2.81, "HSE06, relaxed": 2.15}, "(+1/0)": {"r²SCAN": 1.12, "HSE06": 2.23, "DD-PBE0": 2.85, "HISS": 2.92, "HSE06, relaxed": 2.26}, "(0/−1)": {"r²SCAN": 1.29, "HSE06": 2.03, "DD-PBE0": 2.64, "HISS": 2.69, "HSE06, relaxed": 2.05}}, "correlation_energy_U,_the_second_electron's_level_less_the_first's_eV": {"r²SCAN": 0.18, "HSE06": -0.2, "DD-PBE0": -0.21, "HISS": -0.23, "HSE06, relaxed": -0.2}, "stablest_of_these_charges_at_the_conduction_edge,_before_any_hop": {"r²SCAN": "−1", "HSE06": "−1", "DD-PBE0": "−1", "HISS": "−1", "HSE06, relaxed": "−1"}, "those_methods_agree_on_it": true, "formation_energy_of_this_site's_bare_vacancy,_before_any_settling_elsewhere,_by_charge_eV": {"+2": {"r²SCAN": 4.98, "HSE06": 5.27, "DD-PBE0": 6.22, "HISS": 6.52, "HSE06, relaxed": 5.32}, "0": {"r²SCAN": 3.0, "HSE06": 2.83, "DD-PBE0": 2.9, "HISS": 3.24, "HSE06, relaxed": 2.82}}, "energy_of_filling_it_from_½N₂,_with_electrons_at_the_conduction_edge_eV": {"from charge 0 to −1": {"r²SCAN": 0.83, "HSE06": 0.77, "DD-PBE0": 0.29, "HISS": 0.15, "HSE06, relaxed": 0.74}, "from charge +2 to −1": {"r²SCAN": -1.15, "HSE06": -1.67, "DD-PBE0": -3.04, "HISS": -3.13, "HSE06, relaxed": -1.76}}, "note_on_the_runs": "A run of rough relaxations has up to four, with the time of all and the steps of the longest.", "run_times": ["rough r²SCAN relaxations of a search, in our DFT code, 37 runs (180 atoms): 114 to 2,256 s each on 4 vCPUs (AMD EPYC, Intel Xeon).", "relaxations with a learned potential, and not DFT, 2 runs (180 atoms): 6 to 7 s each on one shared H100.", "r²SCAN relaxation and single point, in our DFT code, 5 runs (180 atoms): 217 to 466 s each on 8 vCPUs (AMD EPYC, Intel Xeon).", "single points in HSE06, DD-PBE0, HISS, with the search for lower states, in our DFT code, 3 runs (180 atoms): 40 to 92 s each on one H100.", "HSE06 relaxation and single point, in our DFT code, 4 runs (180 atoms): 23 to 44 s each on one H100.", "r²SCAN force constants by finite differences, in our DFT code, 3 runs (180 atoms): 207 to 598 s each on 8 vCPUs (AMD EPYC, Intel Xeon).", "the molecule N₂ in each method, with its modes, in our DFT code (2 atoms): 132 s on 8 vCPUs (AMD EPYC).", "the molecule O₂ in each method, in our DFT code (2 atoms): 44 s on one H200.", "single points in HSE06, DD-PBE0, HISS, with the search for lower states, in our DFT code (180 atoms): 1,153 s on 16 vCPUs (Intel Xeon).", "single points in r²SCAN, HSE06, DD-PBE0, HISS, with the search for lower states, in our DFT code (180 atoms): 3,346 s on 32 vCPUs (AMD EPYC).", "single points in HSE06, with the search for lower states, in our DFT code (180 atoms): 42 s on one H100."]}